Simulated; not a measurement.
{"film": "Rh", "face": "Rh(111)", "precursor": "RhF6", "co_reactants": ["CH3CH2I", "H2"], "about": "A calculated cycle of thermal atomic layer deposition (ALD), in growth on one face of the film itself, so it says nothing of nucleation on another material. Its values are calculated, and use a measurement only where they say so. The precursor and the process may never have been tried, and volatility wasn't calculated. * marks an adsorbed species, (g) a gas and (s) a solid. Formulas show which atoms are joined, and no multiple bonds.", "caveat": "In rev-vdW-DF2's tests of this slab with Cl, CO and an adatom, a finer k-mesh than the energies' moved an energy of adsorption by up to 0.01 eV (0.6%), a wider cell (where the site was the same) by 0.04 eV (2.1%), and more held layers by 0.06 eV (3.0%), where the percentages are of those energies' mean size. The clean slab has no moment in rev-vdW-DF2, but r²SCAN+rVV10 has a magnetic state that is 3 meV an atom lower, which isn't used.", "series": ["Thermal ALD on Rh(111) with CH3CH2I and then H2, in which the metal's precursor changes", "Thermal ALD on Rh(111) from RhF6, in which the co-reactant changes", "Thermal ALD from RhF6 and CH3CH2I and then H2, in which the film or its face changes"], "conditions": "RhF6 at 10 Pa for 2 s, then CH3CH2I at 100 Pa for 10 s, then H2 at 100 Pa for 10 s, each followed by 5 s in vacuum.", "method": {"slab": "The slab was cut from the crystal at rev-vdW-DF2's lattice (a = 3.811 Å), and is 6.6 Å thick, with its lowest 50% of atoms held.", "dft": "Plane-wave PAW DFT in our DFT code. Each adsorbed fragment and each step was calculated alone on a slab about 11 to 14 Å wide. Learned potentials proposed poses and paths, and rev-vdW-DF2 gave the structures and the adsorbates' harmonic vibrations. r²SCAN+rVV10, optB88-vdW and RPBE are single points on those. optB88-vdW is close kin to rev-vdW-DF2, so their agreement shows little. RPBE has no dispersion, and can leave a molecule unbound on those structures, which acts as a false barrier to its landing, so its kinetics means little for bulky precursors. r²SCAN+rVV10 would make this slab a magnet, so for states with a moment it ran without spin, and rev-vdW-DF2's change with spin was added. ", "network": "The steps were listed by rule: the loss of each ligand, the scissions of small fragments, chosen transfers of H and of ligands, and the ways to volatile products. A step outside that list may be faster. A metal complex or silane that any of our cycles doses is taken only in the pose in which it lands, even where a step makes it on the face. Some have a form that is lower by 0.2 to about 2 eV, so such a step can be far too slow. A larger ligand breaks down only by the one or two routes that a rough search with the learned potential PET-MAD found easiest, and takes H in one order. That choice matters: for one Ru precursor, adding other cycles' carbon fragments cut the growth 7 to 600 times, and the precursor's own deposition thousands of times.", "rates": "Harmonic transition-state theory, on the adsorbates' own modes less a saddle's lowest, with those under 50 cm⁻¹ raised to that, and ideal gases with their full entropy. There's no tunnelling, and equivalent paths count once. Diffusion and a molecule's landing in its adsorbed state are assumed to have no barrier. An atom joins or leaves a solid, with no barrier, as a bare adatom. On a flat face a lone one usually lies well above the solid, so the last ligand may leave more easily at a real step or island. A metal atom can also do so with one of the face's O, as at a kink, and in a further run with one halogen. Either can give etching, which may or may not be real. Where DFT's layers of a compound film's own elements, or of Al or Zn, gather into islands, atoms also pass straight between those and the solids, which can speed etching as well as growth, though a step's values are a lone adatom's. Other atoms first have to leave theirs.", "simulation": "Our own mean-field rate equations, with 15 sites a nm² and nothing fitted to measurements, ran from the clean face for up to 100 cycles. Residues can go on building up for thousands, so even a growth that isn't marked as still changing may later fall, or stop. By-products never return, one with a metal, Si or B but no C or H leaves no faster than its vapour pressure in that functional allows (where it isn't also a reactant, and the calculated solids and 100 Pa of O2 can make it up; RPBE's is often many powers of ten above the others', and can give false etching), and the face keeps its structure. In a cycle, residues stay on top and block the face, and a solid that their chemical potentials favour is only noted. The precursor was also run by itself, on the steps that all its cycles on this face share, and once more with its metal's carbides, nitrides, oxides and phosphides free to grow and one atomic layer of the film within reach. Any carbon of its own can also become graphite, with no barrier, in a third such run, and in no other. In those three its own O, and its N except on a nitride, are crowded as its other fragments are. No other solid has a surface of its own, so the model can miss the growth of an oxide that ends a real window. The cycles ended sooner only where they repeated exactly, or were very slow to integrate. Any others are marked as still changing if their deposit varied by over 5% plus 0.005 atoms a nm² in the last 30, unless they swing. A swing's mean can depend on the time steps. Bare foreign adatoms that are under 1e-20 a site name no solid, unless the face also holds islands of them, or bare carbon chains.", "crowding": "A fragment's binding weakens as in DFT's layers of it, or of one with the same two or more atoms other than H, and steeply beyond the densest, which a small cell can make too sharp for a large ligand. Any other, and NH3, is raised by the layer's spreading pressure times its van der Waals footprint, and if it's volatile by at most its binding. Any attraction in DFT's layers is left out, unless single atoms gather into islands. A gas with a calculated vapour pressure counts as volatile above 1e-4 Pa, a sharp switch that can itself start or stop the growth. Only this cycle's own layers lend their curves, so another cycle on this face may crowd the same fragment differently. A molecule that may lie on top of the layer takes almost no room, so one that evaporates slowly can pile up past a layer. A metal complex's saddle is raised as its reactants are, and any other by the mean of its two sides. There are no hydrogen bonds between unlike species, so NH3 and H2O are hindered too much. In 5678 of our rev-vdW-DF2 calculations of a fragment or a saddle in a layer of another, made after this rule was chosen, the mean rise was 0.52 eV, and 0.80 eV by this rule, whose mean error was 0.50 eV (77% of the rises' mean size). 40% of those layers were of O, CO, Cl or F, and 75% on pure metals. A full layer can jam, since a step's products need their whole size in it, which can give a false lack of growth. Growth can be very sensitive to those sizes: making one residue 7% smaller cut one cycle's a hundredfold, and giving fragments that differ only in H their own sizes, in place of one, moved some onsets by over 200 K, in several functionals alike. The model also assumes that H crowds only H, that bare metal atoms crowd only each other, that a co-reactant's own O, N, halogen, Si, B, Al or Zn species crowd only each other (but for O beside a halide or oxide precursor), and that all the rest crowd each other. In DFT's layers those groups do crowd each other. The assumption stands in for a real layer's defects and for reactions on top of it, so the groups' amounts can add up to more than a real face holds. One further run has a single group. Where a layer was calculated in two cells, and its lone fragment binds more strongly in the wider one than in the narrower, that gain is left out, as is any smaller repulsion."}, "checks_against_measurements": ["This model missed our pass mark against published processes (70% of each outcome right, and temperatures within 50 K, better than guessing their median and 75% in order). So did an earlier version, whose cases guided its changes. It ran at its own doses, on flat faces, and is fitted to no case, but wasn't built blind to any. Growth counted, self-limited or not, at any temperature that the paper tried, unless one foreign solid stayed favoured. The figures are rev-vdW-DF2's. Its new cases are too few for a pass. Of 6 processes that grew the metal, it grew it in 3, but all of those are just old cases with one more dose. In 6 that grew an oxide or a nitride, it grew no metal, but nothing else either. For 7 precursors, its temperatures of decomposition were a mean 219 K from the published ones (42% of the absolute temperature; +162 K with its sign), or 120 K (23%; +40 K) if their carbon can become graphite, against 85 K for guessing their median. Many of the published ones are only upper bounds, and one is disputed. On the old cases, which are no test of the changes, it grew the metal in 19 of the 24 that did (RPBE in 4, and rev-vdW-DF2 in 2 if every adsorbate crowds every other), and wrongly in 3 of the 11 that didn't. It was off by 78 K (16%; +58 K) in 18 lowest reported temperatures of growth, against 47 K for guessing, and by 267 K (50%; +255 K) in 8 of decomposition, or 126 K (24%; +37 K) with graphite, against 86 K. Temperatures outside 50 to 650 °C count as those ends, and without graphite 9 of the 15 precursors didn't decompose below 650 °C. Most of the processes that grew the metal burn the ligands of Ru, Rh or Ir, and none confirms the model's growth from a chloride, or of a silicide or an aluminide.", "Against the tabulated enthalpies of 26 whole reactions of 12 precursors (halides, carbonyls and RuO₄), for each molecule of precursor, the mean absolute error was 1.57 eV (47% of the mean size) in rev-vdW-DF2, 1.59 (47%) in r²SCAN+rVV10, 1.94 (57%) in optB88-vdW and 1.76 (52%) in RPBE. Every one was too far uphill in every method, so the methods' spread doesn't show this error. VASP repeated three of them in all but RPBE, and was a further 0.05 to 0.36 eV uphill (2% to 13% of the error). In rev-vdW-DF2, 93 differences between them of over 0.3 eV (5.1 on average) were 15% off, and 95% had the right sign. So rev-vdW-DF2 missed our pass mark (0.5 eV and 15%). For 3 that burn two precursors' ligands, the mean absolute error was 5.53 eV (8.9% of the mean size) in rev-vdW-DF2, 4.46 (7.1%) in r²SCAN+rVV10, 5.67 (9.1%) in optB88-vdW and 4.88 (7.8%) in RPBE. So rev-vdW-DF2 missed our pass mark (the same).", "Against 15 barriers of small molecules on Ru, Rh, Ir and NiAl, derived from measurements (three are those of functionals that match molecular beams, one of them RPBE), the mean absolute error was 0.41 eV (46% of the mean size) in rev-vdW-DF2, 0.50 (55%) in r²SCAN+rVV10, 0.35 (39%) in optB88-vdW and 0.16 (18%) in RPBE. On average rev-vdW-DF2 put the 7 from the gas 0.56 eV (77%) too low, the 5 splittings on the surface 0.29 eV (31%) too low and the 3 recombinations 0.28 eV (22%) too high. In rev-vdW-DF2, 29 differences between them of over 0.2 eV (0.87 on average) were 58% off, and 86% had the right sign. So rev-vdW-DF2 missed our pass mark (0.2 eV and 25%, with differences under 50% off and 85% right in sign). RPBE met it. Trends between faces are barely tested. No measured case had a halogen, a precursor or a large ligand, or was on Mo or a silicide.", "Against 9 binding energies of H, O and small molecules on Ru, Rh and Ir, derived from measurements, the mean absolute error was 0.33 eV (29% of the mean size) in rev-vdW-DF2, 0.49 (43%) in r²SCAN+rVV10, 0.33 (29%) in optB88-vdW and 0.29 (25%) in RPBE. In rev-vdW-DF2, all of them were too strong. RPBE's error is mostly that of NH₃ and two alkanes, which it binds too weakly or not at all. In rev-vdW-DF2, 7 differences between them of over 0.2 eV (0.61 on average) were 25% off, and 100% had the right sign. So rev-vdW-DF2 missed our pass mark (0.2 eV and 25%, with differences under 50% off and 85% right in sign). Trends between faces are barely tested. No measured case had a halogen, a precursor or a large ligand, or was on Mo or a compound."], "this_network": {"fragments": 39, "steps": {"with a saddle": 42, "with no saddle on their lowest proposed path": 2, "with an estimated top": 3, "dropped, since a fragment of theirs falls apart by itself": 4, "left out for want of a value": 1}, "layers": 8, "left_out": ["RhF6* + H* → RhF5* + HF*"]}, "how_steps_are_given": "Each functional's list is the reaction energy and the barrier (electronic, in eV), and log10 of the rate constant per second at 200, 300 and 400 °C. All are for the bare face, and count from reactants that lie apart, so crowding changes them. A rate is the constant times each reactant's coverage, and a landing's is for one site at its dose's pressure. The bonds and the prefactor are rev-vdW-DF2's, and the prefactor goes with the electronic barrier at 300 °C. The lists of fastest steps rank only scissions, chosen transfers and desorption, and not additions or most other reverse steps, which may be faster.", "cycle": {"simulation": "rev-vdW-DF2's at 275 °C", "outcome": "self-limited growth", "its last cycle's balance for each Rh atom, to two figures, without traces but with side reactions, which an endless supply of gas can make huge": "14 RhF6(g) + 0.37 CH3CH2I(g) + 16 H2(g) → Rh(s) + 0.98 RhF5(g) + 12 RhF4(g) + 0.37 C2H4(g) + 32 HF(g) + 0.37 HI(g)", "doubt": "For its gases to leave at 275 °C, the model's crowding has to weaken their binding: RhF4's by at least 1.9 eV and RhF5's by at least 2.5 eV. On a real face they may stay, or react in another way.", "route": "One closed route along that cycle's net flows, for one unit of Rh. Others run beside it, so its net reaction needn't be the balance. On balance this route takes up no CH3CH2I.", "net": {"reaction": "RhF6(g) + 3 H2(g) → Rh(s) + 6 HF(g)", "electronic energy, and free energy at 200, 300 and 400 °C with each gas at 1 bar, in eV": {"rev-vdW-DF2": [-7.29, -8.49, -8.82, -9.14], "r²SCAN+rVV10": [-7.3, -8.5, -8.83, -9.15], "optB88-vdW": [-6.94, -8.14, -8.47, -8.79], "RPBE": [-7.35, -8.55, -8.88, -9.2]}, "agreement": "The functionals agree on the sign at 300 °C, where they differ by up to 0.41 eV, or 5% of its mean size.", "by_other_methods": {"about": "Enthalpy at 298 K, partly from measurement. The gases and the solid's free atoms are in each method, in Gaussians, with rev-vdW-DF2's vibrations. The atoms condense by their elements' measured enthalpies of sublimation (CRC Handbook, 2000), and a compound forms from its elements in rev-vdW-DF2. It has no spin–orbit coupling, whose lowering of a heavy atom would put deposition further downhill. No rate or simulation uses it. Against the tabulated enthalpies of 12 reductions of gaseous halides and oxides by H₂, the mean absolute error was 0.46 eV (20% of the mean size) in ωB97M-V, 0.55 (23%) in ωB97M(2) and 0.35 (15%) in CCSD(T). So ωB97M-V missed our pass mark (0.5 eV and 15%). On the 26 reactions by which the slabs' methods were checked, the mean absolute error was 0.72 eV (21% of the mean size) in ωB97M-V, 0.85 (25%) in ωB97M(2) and 0.32 (9.4%) in CCSD(T). On the 3 that burn ligands, the mean absolute error was 1.68 eV (2.7% of the mean size) in ωB97M-V, 1.68 (2.7%) in ωB97M(2) and 0.32 (2.1%) in CCSD(T) (on the 1 that gave a value). No scored case had Rh or Ir.", "enthalpy_at_25_°C_eV": {"CCSD(T)": -10.73, "ωB97M-V": -10.55, "ωB97M(2)": -9.75}}}, "doses": [{"dose": "RhF6", "sum": "RhF6(g) → Rh(s) + 6 F*", "steps": [{"step": "RhF6(g) → RhF6*", "rev-vdW-DF2": [-4.08, 0.0, 3.7, 3.7, 3.7], "r²SCAN+rVV10": [-4.72, 0.0, 3.7, 3.7, 3.7], "optB88-vdW": [-4.31, 0.0, 3.7, 3.7, 3.7], "RPBE": [-3.06, 0.0, 3.7, 3.7, 3.7]}, {"step": "RhF6* → RhF5* + F*", "rev-vdW-DF2": [-1.2, 0.32, 9.7, 10.2, 10.6], "r²SCAN+rVV10": [-1.62, 0.07, 12.3, 12.4, 12.4], "optB88-vdW": [-1.16, 0.3, 9.9, 10.4, 10.8], "RPBE": [-0.67, 0.77, 4.9, 6.2, 7.2], "bonds_at_the_saddle": "Rh–F 2.43 Å", "log10_prefactor": 13.0}, {"step": "RhF5* → RhF4* + F*", "rev-vdW-DF2": [-0.68, 0.43, 9.1, 9.8, 10.4], "r²SCAN+rVV10": [-0.82, 0.48, 8.5, 9.4, 10.0], "optB88-vdW": [-0.74, 0.42, 9.2, 10.0, 10.5], "RPBE": [-0.53, 0.44, 9.0, 9.8, 10.4], "bonds_at_the_saddle": "Rh–F 2.49 Å", "log10_prefactor": 13.7}, {"step": "RhF4* → RhF3* + F*", "rev-vdW-DF2": [0.14, 0.63, 6.8, 7.9, 8.7], "r²SCAN+rVV10": [0.33, 0.85, 4.5, 6.0, 7.1], "optB88-vdW": [0.23, 0.69, 6.1, 7.4, 8.3], "RPBE": [0.0, 0.45, 8.6, 9.5, 10.1], "bonds_at_the_saddle": "Rh–F 2.50 Å", "log10_prefactor": 13.5}, {"step": "RhF3* → RhF2* + F*", "rev-vdW-DF2": [-0.05, 0.5, 7.3, 8.3, 8.9], "r²SCAN+rVV10": [-0.18, 0.47, 7.7, 8.5, 9.1], "optB88-vdW": [-0.08, 0.46, 7.8, 8.6, 9.2], "RPBE": [0.1, 0.57, 6.6, 7.6, 8.4], "bonds_at_the_saddle": "Rh–F 1.99 Å", "log10_prefactor": 12.6}, {"step": "RhF2* → RhF* + F*", "note": "Its lowest proposed path had no saddle. Any further barrier is the height of a pose on that path over the lowest one.", "rev-vdW-DF2": [0.21, 0.4, 9.6, 10.4, 10.9], "r²SCAN+rVV10": [0.34, 0.61, 7.4, 8.5, 9.3], "optB88-vdW": [0.28, 0.46, 9.0, 9.9, 10.4], "RPBE": [0.1, 0.21, 11.7, 12.0, 12.3], "log10_prefactor": 13.9}, {"step": "RhF* → Rh* + F*", "rev-vdW-DF2": [0.64, 0.75, 4.7, 6.1, 7.0], "r²SCAN+rVV10": [0.53, 0.7, 5.2, 6.5, 7.4], "optB88-vdW": [0.6, 0.69, 5.3, 6.6, 7.5], "RPBE": [0.81, 0.83, 3.8, 5.3, 6.4], "bonds_at_the_saddle": "Rh–F 3.62 Å", "log10_prefactor": 12.7}, {"step": "Rh* → Rh(s)", "reaction_energy_eV": {"rev-vdW-DF2": -1.55, "r²SCAN+rVV10": -1.62, "optB88-vdW": -1.47, "RPBE": -1.36}}]}, {"dose": "H2", "sum": "3 H2(g) + 6 F* → 6 HF(g)", "steps": [{"step": "H2(g) → H2*", "times": "3", "rev-vdW-DF2": [-0.47, 0.0, 5.8, 5.7, 5.7], "r²SCAN+rVV10": [-0.65, 0.0, 5.8, 5.7, 5.7], "optB88-vdW": [-0.39, 0.0, 5.8, 5.7, 5.7], "RPBE": [-0.22, 0.0, 5.8, 5.7, 5.7]}, {"step": "H2* → 2 H*, with no saddle by assumption", "times": "3", "note": "Many starts of H2* fell apart as they relaxed on the learned potential PET-MAD, so the simulation lets it split and rejoin with no saddle, beside any path that has one. DFT didn't test that.", "reaction_energy_eV": {"rev-vdW-DF2": -0.57, "r²SCAN+rVV10": -0.62, "optB88-vdW": -0.53, "RPBE": -0.53}}, {"step": "F* + H* → HF*", "times": "6", "rev-vdW-DF2": [0.21, 0.78, 6.0, 7.4, 8.3], "r²SCAN+rVV10": [0.47, 0.97, 3.9, 5.6, 6.9], "optB88-vdW": [0.2, 0.79, 5.9, 7.3, 8.3], "RPBE": [-0.13, 0.68, 7.0, 8.2, 9.0], "bonds_at_the_saddle": "F–H 1.39 Å", "log10_prefactor": 14.2}, {"step": "HF* → HF(g)", "times": "6", "rev-vdW-DF2": [0.19, 0.19, 11.6, 11.8, 12.0], "r²SCAN+rVV10": [0.25, 0.25, 11.0, 11.3, 11.5], "optB88-vdW": [0.21, 0.21, 11.4, 11.6, 11.8], "RPBE": [0.05, 0.05, 13.0, 13.0, 13.0], "log10_prefactor": 13.5}]}]}, "competing_reactions": {"fastest_steps_of_each_reactant_and_ligand": {"RhF6*": [{"step": "RhF6* → RhF5* + F*", "values": "as above"}, {"step": "RhF6* → RhF6(g)", "rev-vdW-DF2": [4.08, 4.08, -26.9, -19.5, -14.4], "r²SCAN+rVV10": [4.72, 4.72, -33.8, -25.2, -19.2], "optB88-vdW": [4.31, 4.31, -29.3, -21.5, -16.0], "RPBE": [3.06, 3.06, -16.1, -10.6, -6.7], "log10_prefactor": 16.3}], "CH3CH2I*": [{"step": "CH3CH2I* → C2H4* + H* + I*", "note": "In DFT further bonds parted beyond its top. No minimum was found for CH2CH2I*, whose pieces stand for it.", "rev-vdW-DF2": [-1.58, 0.19, 11.8, 12.0, 12.2], "r²SCAN+rVV10": [-1.86, 0.21, 11.7, 11.9, 12.0], "optB88-vdW": [-1.49, 0.2, 11.7, 11.9, 12.1], "RPBE": [-1.22, 0.26, 11.1, 11.4, 11.6], "bonds_at_the_saddle": "C–H 1.20 Å", "log10_prefactor": 13.7}, {"step": "CH3CH2I* → C2H5* + I*", "rev-vdW-DF2": [-1.21, 0.39, 9.6, 10.2, 10.7], "r²SCAN+rVV10": [-1.4, 0.39, 9.6, 10.2, 10.7], "optB88-vdW": [-1.21, 0.4, 9.5, 10.1, 10.6], "RPBE": [-1.01, 0.54, 8.0, 8.9, 9.5], "bonds_at_the_saddle": "C–I 2.73 Å", "log10_prefactor": 13.6}, {"step": "CH3CH2I* → CH3CH2I(g)", "rev-vdW-DF2": [1.34, 1.34, 2.5, 4.8, 6.5], "r²SCAN+rVV10": [1.57, 1.57, 0.1, 2.8, 4.7], "optB88-vdW": [1.32, 1.32, 2.7, 5.0, 6.6], "RPBE": [0.32, 0.32, 13.0, 13.1, 13.1], "log10_prefactor": 16.6}], "H2*": [{"step": "H2* → 2 H*", "rev-vdW-DF2": [-0.57, 0.02, 13.0, 13.1, 13.1], "r²SCAN+rVV10": [-0.62, 0.01, 13.0, 13.1, 13.1], "optB88-vdW": [-0.53, 0.04, 13.0, 13.1, 13.1], "RPBE": [-0.53, 0.03, 13.0, 13.1, 13.1], "bonds_at_the_saddle": "H–H 1.17 Å", "log10_prefactor": 13.3}, {"step": "H2* + F* → HF* + H*", "rev-vdW-DF2": [-0.36, 0.19, 10.2, 10.5, 10.7], "r²SCAN+rVV10": [-0.15, 0.32, 8.8, 9.3, 9.7], "optB88-vdW": [-0.33, 0.19, 10.2, 10.5, 10.7], "RPBE": [-0.66, 0.12, 11.0, 11.1, 11.2], "bonds_at_the_saddle": "H–H 1.00 Å, H–F 1.39 Å", "log10_prefactor": 12.1}, {"step": "H2* → H2(g)", "rev-vdW-DF2": [0.47, 0.47, 9.4, 10.2, 10.7], "r²SCAN+rVV10": [0.65, 0.65, 7.4, 8.6, 9.3], "optB88-vdW": [0.39, 0.39, 10.3, 10.9, 11.3], "RPBE": [0.22, 0.22, 12.0, 12.3, 12.6], "log10_prefactor": 14.3}]}, "the_precursor_alone": {"about": "One dose and purge of the precursor on the clean face at 400 °C, in rev-vdW-DF2's simulation.", "gases_given_off_less_taken_up_per_nm2": {"RhF6(g)": -11, "RhF5(g)": 5.4, "RhF4(g)": 4.5, "F2(g)": 2.7, "F(g)": 0.16}, "left_on_each_nm2": {"F*": 14}, "doubt": "For its gases to leave at 400 °C, the model's crowding has to weaken their binding: RhF5's by at least 2.1 eV, RhF4's by at least 1.4 eV and F2's by at least 3.0 eV. On a real face they may stay, or react in another way.", "one_of_its_routes": "RhF6(g) → RhF5(g) + F*", "steps": [{"step": "RhF6(g) → RhF6*", "values": "as above"}, {"step": "RhF6* → RhF5* + F*", "values": "as above"}, {"step": "RhF5* → RhF5(g)", "rev-vdW-DF2": [4.71, 4.71, -31.2, -22.6, -16.6], "r²SCAN+rVV10": [5.53, 5.53, -40.0, -29.8, -22.8], "optB88-vdW": [4.84, 4.84, -32.6, -23.8, -17.6], "RPBE": [3.22, 3.22, -15.3, -9.5, -5.4], "log10_prefactor": 18.8}]}, "by_thermodynamics": {"about": "Each reactant's most favourable overall reaction by itself or with the film, whatever its rate, among the calculated solids and this network's gases, by rev-vdW-DF2's free energy at 300 °C.", "RhF6": {"reaction": "Rh(s) + RhF6(g) → 2 RhF3(s)", "electronic energy, and free energy at 200, 300 and 400 °C with each gas at 1 bar, in eV": {"rev-vdW-DF2": [-3.86, -2.72, -2.49, -2.27], "r²SCAN+rVV10": [-5.12, -3.97, -3.75, -3.53], "optB88-vdW": [-4.48, -3.33, -3.11, -2.88], "RPBE": [-2.43, -1.28, -1.06, -0.84]}, "agreement": "The functionals agree on the sign at 300 °C, where they differ by up to 2.69 eV, or 103% of its mean size."}, "CH3CH2I": {"reaction": "1/3 Rh(s) + CH3CH2I(g) → 1/3 RhI3(s) + 3/4 C(s) + 5/4 CH4(g)", "electronic energy, and free energy at 200, 300 and 400 °C with each gas at 1 bar, in eV": {"rev-vdW-DF2": [-1.23, -1.23, -1.22, -1.21], "r²SCAN+rVV10": [-1.34, -1.34, -1.33, -1.33], "optB88-vdW": [-1.33, -1.33, -1.32, -1.32], "RPBE": [-0.8, -0.8, -0.79, -0.78]}, "agreement": "The functionals agree on the sign at 300 °C, where they differ by up to 0.54 eV, or 46% of its mean size."}, "H2": "none"}, "decomposition_in_the_gas": {"method": "Single points in Gaussian bases in our DFT code, on PBE0-D3(BJ) structures, for the single steps that a search with the learned potential OrbMol-v2 found likeliest. Saddles have transition-state theory's rates, and bonds that break without one a ceiling, from rejoining at every collision. The rates are for 10 Pa of the vapour in 100 Pa of N2, and are forward ones alone, so less is lost where the products rejoin. Surfaces, chains and routes of several steps aren't counted, and can be far faster. Against 5 measured rates of silanes' and aluminium alkyls' eliminations at high pressure, the rates were off by a mean factor of 18.1 in ωB97M-V, 19.8 in PBE0-D3(BJ) and 86.0 in r²SCAN-D4. As free-energy barriers, in ωB97M-V, 8 differences between them of over 0.2 eV (0.68 on average) were 29% off, and 100% had the right sign. So ωB97M-V missed our pass mark (tenfold, with differences under 50% off and 85% right in sign). No transition metal's rate was checked, nor the slowing at low pressure. These rates aren't in the simulation.", "RhF6": {"fastest_at_400_°C": "RhF6 → RhF5 + F", "doubts": ["The total lacks RhF6 → RhF4 + F2, which has no rate but may be faster."], "log10 of a ceiling on the calculated channels' forward rate per second at 200, 300 and 400 °C": {"ωB97M-V": [-1.2, 1.2, 2.8], "PBE0-D3(BJ)": [-3.8, -0.8, 1.2], "r²SCAN-D4": [-11.2, -6.3, -3.1], "ωB97M(2)": [-4.0, -0.9, 1.1], "CCSD(T)": [-1.9, 0.7, 2.3]}}, "CH3CH2I": {"fastest_at_400_°C": "CH3CH2I → C2H5 + I", "log10 of a ceiling on the calculated channels' forward rate per second at 200, 300 and 400 °C": {"ωB97M-V": [-9.1, -5.1, -2.4], "PBE0-D3(BJ)": [-9.4, -5.3, -2.5], "r²SCAN-D4": [-8.0, -4.2, -1.5], "ωB97M(2)": [-10.2, -6.0, -3.1], "CCSD(T)": [-10.0, -5.8, -3.0]}}, "H2": {"fastest_at_400_°C": "H2 → 2 H", "log10 of a ceiling on the calculated channels' forward rate per second at 200, 300 and 400 °C": {"ωB97M-V": [-39.8, -31.6, -25.8], "PBE0-D3(BJ)": [-38.0, -30.1, -24.5], "r²SCAN-D4": [-39.4, -31.3, -25.6], "ωB97M(2)": [-39.8, -31.6, -25.8], "CCSD(T)": [-40.2, -31.9, -26.1]}}}}, "simulated_growth": {"about": "Simulated every 25 °C. Growth is the metal's atoms a nm² in the last cycle, and counts from 0.15. It's unlimited, as in chemical vapour deposition, if it's over 30 or if a dose of the precursor by itself still deposits over a quarter as much after 200 to 1,900 s of it, on the shared steps, which lack any traps or routes that this cycle's add. That deposit may then still be changing, by tenfold or more. What one reactant deposits otherwise is named at about that share, and etching is a net loss of the metal. Such rates assume an endless supply of gas. Self-limited growth needn't be saturated, since the cycle may clear the residues that stop a reactant by itself. A window is where growth is self-limited, the metal's share of the deposit is within 9 at.% of the film's, the precursor doesn't go on depositing with its residues, and no foreign solid is named. One is named only if it's favoured at the end of every dose (in unlimited growth, of the precursor's), among the elements and the incomplete set of compounds, nearly all binary, that were calculated. The face also has to hold over one atom a nm² of each of its foreign elements, even if only in whole ligands, so a solid may be favoured within a window too. Of several, the one that gains most for each of its atoms is named, though another may be more stable. Where the cycles swing, and no solid passes that test in all of them, one that passes it in over half of them is named. All four functionals put every checked deposition from a halide, a carbonyl or RuO4 too far uphill, by about half of its enthalpy's mean size, so a lack of growth, or etching, may be false even where they agree.", "doubt": "RhF4 or RhF5 leaves as fast as its vapour pressure in the model allows at 75 to 125 °C in rev-vdW-DF2; 150 to 225 °C in r²SCAN+rVV10; 125 to 200 °C in optB88-vdW. That rate is an upper bound, and the pressure can be several powers of ten off, so any etching, onset or end of growth there is unsure. Up to 400 °C the film is etched as RhF4 in only some functionals (300 to 375 °C in RPBE), so that may be their error. Up to 400 °C the film is etched as RhF5 in only some functionals (400 °C in RPBE), so that may be their error. Near or below the simulated amounts of F*, DFT's layers rebuild the face or react, so their saturation is unsure, and a real face may go on reacting.", "rev-vdW-DF2": {"outcomes": {"50 to 125 °C": "self-limited growth", "150 to 200 °C": "no growth of Rh", "225 to 525 °C": "self-limited growth", "550 to 600 °C": "no growth of Rh", "625 to 650 °C": "etching"}, "°C": [100, 150, 200, 250, 300, 350, 400], "Rh in a cycle": [3.8, 0, 0.061, 0.31, 0.58, 0.71, 0.83], "Rh from the precursor alone": [0, 0, 0, 0, 0, 0, 0]}, "r²SCAN+rVV10": {"outcomes": {"50 °C": "no growth of Rh", "75 to 200 °C": "self-limited growth", "225 to 250 °C": "no growth of Rh", "275 to 650 °C": "self-limited growth"}, "°C": [100, 150, 200, 250, 300, 350, 400], "Rh in a cycle": [3.5, 3.5, 0.096, 0.39, 0.58, 0.65], "Rh from the precursor alone": [0, 0, 0, 0, 0, 0, 0], "at_50_°C_where_the_cycles_give_no_growth": {"left_on_each_nm2": {"H*": 16, "I*": 4.3, "RhF4*": 3.1, "RhF3*": 0.48}, "most_limiting_step": "RhF3* → RhF2* + F*, in the dose and purge of H2. Its barrier on the bare face is 0.47 eV. Made ten times faster both ways, it raises the growth a few cycles later from 1.7e-08 to 7.7e-08, the most of 15 tried that pile up no residue. Over the last 20 of 200 more cycles the mean growth is 2.3e-07 with that haste, and 3.4e-08 without."}}, "optB88-vdW": {"outcomes": {"50 to 175 °C": "self-limited growth", "200 °C": "no growth of Rh", "225 to 575 °C": "self-limited growth", "600 °C": "no growth of Rh", "625 to 650 °C": "etching"}, "°C": [100, 150, 200, 250, 300, 350, 400], "Rh in a cycle": [3.6, 3.5, 0.06, 0.32, 0.56, 0.68, 0.78], "Rh from the precursor alone": [0, 0, 0, 0, 0, 0, 0]}, "RPBE": {"outcomes": {"50 to 250 °C": "no growth of Rh", "275 °C": "self-limited growth", "300 to 650 °C": "etching"}, "°C": [100, 150, 200, 250, 300, 350, 400], "Rh in a cycle": [0, 0, 0.019, 0.12, -0.86, -1.1, -1.4], "Rh from the precursor alone": [0, 0, 0, 0, 0, -1.6, -1.9], "at_250_°C_where_the_cycles_give_no_growth": {"left_on_each_nm2": {"I*": 4.0}, "most_limiting_step": "RhF* → Rh* + F*, in the dose and purge of RhF6. Its barrier on the bare face is 0.83 eV. Made ten times faster both ways, it raises the growth a few cycles later from 0.12 to 0.43, the most of 12 tried that pile up no residue. Over the last 20 of 200 more cycles the mean growth is 0.43 with that haste, and 0.12 without. It makes a bare adatom, which real growth may not need."}}, "rev-vdW-DF2, if every adsorbate crowds every other": {"50 °C": "no growth of Rh, with solid RhF3 favoured", "75 °C": "self-limited growth, with solid RhF3 favoured", "100 to 125 °C": "self-limited growth", "150 to 200 °C": "no growth of Rh", "225 to 475 °C": "self-limited growth", "500 to 650 °C": "etching"}, "rev-vdW-DF2, if a metal atom can join or leave the film with one halogen, as at a kink": {"50 to 325 °C": "self-limited growth", "350 °C": "no growth of Rh", "375 to 650 °C": "etching"}}, "one_simulated_cycle": {"about": "Cycle 6 of rev-vdW-DF2's simulation at 275 °C, on each nm². Only the largest amounts are given.", "doses": [{"dose": "RhF6", "gases_given_off_less_taken_up": {"RhF6(g)": -6.6, "RhF4(g)": 5.7, "RhF5(g)": 0.45}, "left_after_its_purge": {"F*": 15, "I*": 4.7}}, {"dose": "CH3CH2I", "gases_given_off_less_taken_up": {"HF(g)": 0.17, "CH3CH2I(g)": -0.17, "C2H4(g)": 0.17}, "left_after_its_purge": {"F*": 14, "I*": 4.8}}, {"dose": "H2", "gases_given_off_less_taken_up": {"HF(g)": 14, "H2(g)": -7.3, "HI(g)": 0.17}, "left_after_its_purge": {"I*": 4.7}}]}, "simulated_window_up_to_400_°C": {"rev-vdW-DF2": "50 to 125 and 225 to 400 °C", "r²SCAN+rVV10": "75 to 200 and 275 to 400 °C", "optB88-vdW": "50 to 175 and 225 to 400 °C", "RPBE": "275 °C", "agreement": "All have one, and share 275 °C.", "rev-vdW-DF2, if every adsorbate crowds every other": "100 to 125 and 225 to 400 °C", "rev-vdW-DF2, if the steps whose tops weren't found have no barrier": "50 to 125 and 225 to 400 °C", "rev-vdW-DF2, if a metal atom can join or leave the film with one halogen, as at a kink": "50 to 325 °C", "caveat": "Within rev-vdW-DF2's window, a long dose of the precursor by itself favours solid RhF3. It might go on decomposing on that solid, which the model can't show, so a real window may end far lower.", "solids_within_a_cycle": "At 275 °C rev-vdW-DF2 favours solid RhF3 after RhF6, by 0.70 eV an atom; and RhF3 after CH3CH2I, by 0.68 eV an atom. The model keeps such atoms on top, for another dose to remove, so a real film may be less pure, or that solid."}}